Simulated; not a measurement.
{"formula": "C7H8O3", "space_group": "P-1", "property": "refractive index and optical absorption", "method": {"name": "r²SCAN+rVV10 by independent particles, moved to HSE06's gap, without excitons, local fields, phonons or spin–orbit coupling", "program": "dft", "known_error": "In our tests on three crystals of molecules or rare-gas atoms the refractive index was 6 to 9% too high, partly because their relaxed cells are denser than the measured ones."}, "notes": ["Local fields, which are strong in a molecule or a molecular ion, would lower the index most along its bonds, and can halve the birefringence, though they hardly changed a carbonate's.", "The onsets rest on HSE06's gap, which is too narrow in such crystals, and leave out excitons, which lower a real edge and so take back much of that error, or reverse it. In our two tests, that gap lay 0.3 and 0.4 eV above the measured edge of absorption.", "Coordinates of k are in the reciprocal axes of the conventional cell.", "The remaining notes are on the crystal's structure and ground state.", "In a crystal of molecules, the gap in r²SCAN+rVV10 was typically 35 to 45% narrower than by G₀W₀ in our tests."], "structure": {"cell": {"a": 7.006, "b": 7.344, "c": 7.529, "alpha": 60.94, "beta": 66.88, "gamma": 74.44}, "sites": [["C", "2i", 0.0365, 0.1857, 0.1775], ["C", "2i", 0.1309, 0.2763, 0.9645], ["C", "2i", 0.1536, 0.7446, 0.1116], ["C", "2i", 0.1696, 0.8769, 0.7393], ["C", "2i", 0.2379, 0.684, 0.2876], ["C", "2i", 0.2589, 0.8401, 0.8987], ["C", "2i", 0.3562, 0.4653, 0.3408], ["H", "2i", 0.1186, 0.1526, 0.2871], ["H", "2i", 0.1096, 0.6878, 0.4279], ["H", "2i", 0.2871, 0.3241, 0.8883], ["H", "2i", 0.2548, 0.3478, 0.3923], ["H", "2i", 0.3404, 0.8002, 0.2379], ["H", "2i", 0.4205, 0.4176, 0.4694], ["H", "2i", 0.4842, 0.4622, 0.2003], ["H", "2i", 0.4899, 0.0444, 0.3196], ["O", "2i", 0.0398, 0.3142, 0.8215], ["O", "2i", 0.2684, 0.9594, 0.5442], ["O", "2i", 0.4484, 0.9, 0.8372]], "relaxed_in": "r²SCAN+rVV10", "starting_structure": "a measured one from the Crystallography Open Database"}, "values": {"refractive_index_at_long_wavelengths": 1.75, "electronic_permittivity": 3.06, "refractive_index_at_589_nm": 1.8, "refractive_index_at_589_nm_by_polarisation": {"at 25° from b": 1.53, "at 11° from a": 1.79, "nearly perpendicular to the ab plane": 2.05}, "birefringence_at_long_wavelengths": 0.446, "birefringence_at_589_nm": 0.523, "abbe_number": 19, "onset_of_direct_absorption_at_1_per_μm_eV": 4.18, "onset_above_band_gap_eV": 0.02, "onset_of_direct_absorption_at_10_per_μm_eV": 4.2, "direct_absorption_at_589_nm_per_μm": 0, "efficiency_of_an_ideal_solar_cell_0.5_μm_thick_by_direct_absorption_percent": 0.0}, "ground_state": {"method": "r²SCAN+rVV10", "program": "dft", "energy_above_hull_meV_per_atom": 227, "magnetic_order": "none"}, "notes_on_the_results": {"notes": ["Every transition is moved up by 0.85 eV, which makes the least direct gap 4.18 eV, as in HSE06. The band gap in HSE06 is 4.16 eV, and without phonons nothing is absorbed between the two.", "The transition across r²SCAN+rVV10's least direct gap, at the zone-boundary point k = (0.5, 0.5, 0), is allowed: its Kane energy 2|p|²/m is 1.23 eV, as a mean over polarisations.", "Some polarisation reaches 1 per μm at 4.18 eV, and at 5.30 eV all of them do, a spread of 1.12 eV. The first polarisation lies at 20° from c and the last at 30° from b, 89° apart. In between, the strongest absorption falls back to 0.07 per μm, at 5.10 eV.", "Up to 11 eV, the mean ε₂, smoothed by 0.1 eV, has peaks of 3.6 at 4.4 eV, 4.7 at 5.7 eV, 2.5 at 6.7 eV and 1.3 at 8.8 eV.", "The remaining notes are on the crystal's structure and ground state.", "Its volume ends 10% smaller than in the measured structure from which it began. The calculation leaves out thermal and zero-point expansion."]}, "run_times": {"this_property": ["HSE06 single point with band energies (36 atoms, 3×3×3 k-mesh, bands at 8 k-points): 22 s on 16 vCPUs (AMD EPYC).", "r²SCAN+rVV10 single point with independent-particle optics (36 atoms, 4×4×4 k-mesh, 135 bands, k·p interpolation between the k-points): 24 s on 16 vCPUs (AMD EPYC).", "r²SCAN+rVV10 single point with independent-particle optics (36 atoms, 4×4×4 k-mesh, 1 k-point for the optics, 49 empty bands): 18 s on 16 vCPUs (AMD EPYC).", "Together these used 17 vCPU-minutes."]}}